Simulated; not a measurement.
{"formula": "Ni2CrSe6", "space_group": "C2/m", "property": "band gap", "method": {"name": "HSE06, without phonons or spin–orbit coupling", "program": "dft", "known_error": "In our tests HSE06 left no gap in two magnets that are measured to have one of about 1 eV or more."}, "notes": ["The calculation keeps the crystal's symmetry, so it could miss a gap that needs orbitals or charges to order, or atoms to pair.", "The remaining notes are on the crystal's structure and ground state.", "Without a U, r²SCAN+rVV10 can turn an insulating sulfide or selenide with moments into a metal, as r²SCAN did GaV₄S₈ in our tests, though most such metals had no gap in HSE06 either.", "r²SCAN+rVV10 can give a metal moments that are too large, or that the real one lacks, and can choose the wrong order."], "caution": "The crystal's structure or ground state is in some doubt; see the notes after the results.", "structure": {"cell": {"a": 11.402, "b": 3.51, "c": 11.39, "beta": 128.36}, "sites": [["Ni", "4i", 0.3325, 0, 0.6661], ["Cr", "2a", 0, 0, 0], ["Se", "4i", 0.1014, 0, 0.4212], ["Se", "4i", 0.2464, 0, 0.2555], ["Se", "4i", 0.4233, 0, 0.0955]], "relaxed_in": "r²SCAN+rVV10", "starting_structure": "a calculated one from the Alexandria database"}, "values": {"band_gap_eV": 0.0}, "ground_state": {"method": "r²SCAN+rVV10", "program": "dft", "energy_above_hull_meV_per_atom": 39, "band_gap_eV": 0.0, "magnetic_order": "ferromagnetic", "kind_of_order_is_decided_in_this_method": false}, "notes_on_the_results": {"notes": ["Neither spin has a gap at the Fermi level in HSE06.", "The remaining notes are on the crystal's structure and ground state.", "The magnetic order is undecided, since the lowest states are too close to rank with confidence."]}, "run_times": {"this_property": ["HSE06 single point with band energies, 2 runs (9 atoms, 108 k-points, bands at 10 k-points, spin-polarised): 83 s to 1.7 min each on 16 vCPUs (AMD EPYC).", "PBEsol+U single point, 6 runs (9 atoms, 24 k-points, spin-polarised): 8 to 11 s each on 4 vCPUs (AMD EPYC), summing to 57 s.", "PBEsol+U search for the lowest filling of the orbitals (9 atoms, 24 k-points, spin-polarised, light settings): 13 s on 4 vCPUs (AMD EPYC).", "Together these used 54 vCPU-minutes."]}}